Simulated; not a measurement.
{"formula": "Ag3PS4", "space_group": "Pmn2_1", "property": "elastic stiffness", "method": {"name": "r²SCAN, from the stresses under strains of about 1% with the atoms relaxed, at 0 K", "program": "dft", "known_error": "In our tests of r²SCAN on semiconductors and insulators without moments, the bulk modulus was typically 6% from the measured one (167 crystals), and the shear modulus 4%, mostly too high (57)."}, "notes": ["The constants are the independent ones, in Voigt's notation, with x along a and y in the plane of a and b.", "The first three moduli are a polycrystal's, as Hill's means of Reuss's and Voigt's bounds, and they give the sound speeds and the Debye temperature. The hydrostatic bulk modulus is a single crystal's, in the limit of zero pressure. The minimum conductivity is Cahill's estimate of what vibrations alone would carry in the same solid fully disordered, at high temperature, and isn't the crystal's.", "An elastically stable crystal can still have unstable vibrations.", "The remaining notes are on the crystal's structure and ground state.", "r²SCAN puts Cu's and Ag's filled d levels too high, so such a compound's gap is typically 0.6 to 1.1 eV too narrow, and can close."], "structure": {"cell": {"a": 7.638, "b": 6.907, "c": 6.51}, "sites": [["Ag", "2a", 0, 0.1479, 0], ["Ag", "4b", 0.2234, 0.2996, 0.4452], ["P", "2a", 0, 0.8054, 0.4688], ["S", "2a", 0, 0.0763, 0.6011], ["S", "2a", 0, 0.8084, 0.1543], ["S", "4b", 0.2202, 0.6568, 0.567]], "relaxed_in": "r²SCAN", "starting_structure": "a measured one from the Crystallography Open Database"}, "values": {"bulk_modulus_GPa": 43.0, "shear_modulus_GPa": 11.4, "young_modulus_GPa": 31.4, "poisson_ratio": 0.38, "elastically_stable": true, "elastic_constants_GPa": {"C11": 65.4, "C12": 46.4, "C13": 25.9, "C22": 80.3, "C23": 48.3, "C33": 47.9, "C44": 11.3, "C55": 12.9, "C66": 12.4}, "density_g_per_cm3": 4.67, "hydrostatic_bulk_modulus_GPa": 37.8, "bulk_modulus_bounds_GPa": [37.8, 48.3], "shear_modulus_bounds_GPa": [10.6, 12.2], "universal_anisotropy_index": 1.0, "bulk_over_shear_modulus": 3.78, "young_moduli_along_x_y_z_GPa": [38.4, 23.6, 18.7], "linear_compressibilities_along_x_y_z_per_TPa": [12.1, -8.04, 22.4], "longitudinal_sound_speed_km_per_s": 3.53, "transverse_sound_speed_km_per_s": 1.56, "mean_sound_speed_km_per_s": 1.76, "debye_temperature_K": 189, "minimum_lattice_thermal_conductivity_W_per_m_K": 0.48}, "ground_state": {"method": "r²SCAN", "program": "dft", "energy_above_hull_meV_per_atom": 0, "magnetic_order": "none"}, "run_times": {"this_property": ["r²SCAN relaxation in a fixed cell for the elastic constants, 7 runs (16 atoms, 54 k-points): from 15 s (2 steps) to 2.9 min (9 steps) on 16 vCPUs, summing to 8.5 min."]}}